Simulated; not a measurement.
{"formula": "Li3PaPu2Se6", "space_group": "C2/m", "property": "band gap", "method": {"name": "HSE06, without phonons or spin–orbit coupling", "program": "The DFT code, with its own PAW data", "known_error": "We have no test on such magnets, and in our tests on four magnetic dioxides of actinides HSE06 missed the measured gap by 0.3 eV on average."}, "notes": ["HSE06 with spin–orbit coupling isn't set up here for magnets.", "Spin–orbit coupling, which is left out, splits a partly filled f shell, and may change this gap markedly.", "The remaining notes are on the crystal's structure and ground state.", "Few compounds of Pa have been made, so a missing competing phase is likelier than usual.", "A partly filled 5f shell has several states in r²SCAN, and a calculation can end in one that is up to 0.1 eV per atom above the lowest, with another gap and another ranking of the magnetic orders.", "The ground state's moments on protactinium and plutonium are the spins alone, without the orbital moments that spin–orbit coupling brings. The real moments on protactinium and plutonium, and their order, may be quite different, or they may vanish.", "r²SCAN puts the filled 5f levels of protactinium and plutonium too high and the empty ones too low, which can close a gap, and then makes its magnetic order unreliable.", "r²SCAN can give a metal moments that are too large, or that the real one lacks, and can choose the wrong order."], "caution": "The crystal's structure or ground state is in some doubt; see the notes after the results.", "structure": {"cell": {"a": 7.21, "b": 12.587, "c": 6.927, "beta": 110.35}, "sites": [["Li", "2a", 0, 0, 0], ["Li", "4g", 0, 0.3372, 0], ["Pa", "2d", 0, 0.5, 0.5], ["Pu", "4h", 0, 0.1672, 0.5], ["Se", "4i", 0.2574, 0, 0.7534], ["Se", "8j", 0.247, 0.3379, 0.7577]], "relaxed_in": "r²SCAN", "starting_structure": "a calculated one from the Alexandria database"}, "values": {"band_gap_eV": 0.33, "gap_type": null, "least_direct_gap_eV": null, "band_gap_with_spin_orbit_eV": null}, "ground_state": {"method": "r²SCAN", "program": "dft", "energy_above_hull_meV_per_atom": 14, "band_gap_eV": 0.0, "band_gap_with_spin_orbit_eV": 0.0, "magnetic_order": "ferromagnetic", "kind_of_order_is_decided_in_this_method": false}, "notes_on_the_results": {"notes": ["By itself the majority spin has a gap of 0.33 eV, and the minority spin one of 3.12.", "The band edges were sought over the whole zone, but the least direct gap wasn't.", "HSE06's state is the lowest that the DFT code found in a search among other orbitals, spin states and valences, in the ground state's cell and magnetic order.", "It lies 5.4 meV per atom below the state that HSE06 reaches without a search, which has no gap.", "Atoms of Pu whose moments are alike in size in r²SCAN, at about 5.08 μB, have from 4.98 to 5.48 μB in it.", "Its electrons have less symmetry than the structure, which wasn't relaxed in that state.", "A distortion would probably widen the gap.", "The search can miss a lower state, and doesn't try orders of the charges or orbitals that need a larger cell.", "The gap is from a k-mesh of 60 points, and changes by under 1% on one of 168.", "The remaining notes are on the crystal's structure and ground state.", "The magnetic order is undecided, since the lowest states are too close to rank with confidence."]}, "run_times": {"this_property": ["HSE06 single point (12 atoms, 60 k-points, spin-polarised): 3.4 min on 16 vCPUs (Intel Xeon).", "HSE06 search for a lower state of the electrons (12 atoms, 60 k-points, spin-polarised): 54 min on 16 vCPUs (Intel Xeon).", "HSE06 single point with a search for the band edges (12 atoms, 60 k-points, spin-polarised): 2.2 min on 16 vCPUs (Intel Xeon).", "HSE06 single point with a search for the band edges, on a denser k-mesh (12 atoms, 168 k-points, spin-polarised): 7.5 min on 16 vCPUs (Intel Xeon).", "Together these used 18 vCPU-hours."]}}